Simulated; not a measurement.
{"formula": "TaCrNi6", "space_group": "Pmm2", "property": "magnetic ground state among collinear orders", "method": {"name": "r²SCAN", "program": "dft", "known_error": "On metals of V to Ni other than oxides and halides in our tests, it told rightly whether a magnet has a net moment or is an antiferromagnet in 82 of 96, made strong magnets' net moments 14% too large on average, and gave moments to 13 of 22 that have no magnetic order. Its competing phases and elements may have used any of our builds. Put on one zero, their energies agreed within 0.13 meV per atom in nine of ten, but about one magnetic run in fifty ended in another state."}, "notes": ["The moments are spins alone, and a site's is that within a sphere whose radius is about 0.4 of its atom's shortest bond.", "A label such as Ni4 counts that element's sites, in the structure's order.", "The values with spin–orbit coupling rest on a further run, with no atom moved and the spins started along c. All the others leave it out.", "r²SCAN puts the magnetic metals Cr, Fe and Co too low in energy beside many of their compounds, so one that has been made can seem unstable, most of all where that element is among its competing phases.", "Plain r²SCAN's moments in the antiferromagnetic metals that we tested were about right where the measured ones are large, but 1 to 2 μB too high where those are about 2 μB or less. Plain r²SCAN also gives moments, small or large, to many metals that have no magnetic order."], "caution": "Some of these results are doubtful; see the notes after them.", "values": {"magnetic_order": "antiferromagnetic", "kind_of_order_is_decided_in_this_method": true, "net_moment_μB_per_formula_unit": 0.0, "site_moments_μB": {"Cr": [2.54, -2.54], "Ni4": [0.06, -0.06]}, "with_spin_orbit": {"sizes_of_spin_moments_μB": {"Cr": 2.53}}, "without_it_on_the_same_k_points": {"sizes_of_spin_moments_μB": {"Cr": 2.54}}, "list_of_orders": [{"order": "the ground state's order (spins opposed in all of the Cr–Cr pairs at 4.12 Å, all at 4.42 Å and all at 5.06 Å)", "energy_meV_per_magnetic_atom": -46}, {"order": "spins opposed in all of the Cr–Cr pairs at 4.12 Å, all at 4.42 Å and half at 5.06 Å", "energy_meV_per_magnetic_atom": -40}, {"order": "spins opposed in all of the Cr–Cr pairs at 4.12 Å, all at 4.42 Å and none at 5.06 Å", "energy_meV_per_magnetic_atom": -36}, {"order": "spins opposed in none of the Cr–Cr pairs at 4.12 Å, all at 4.42 Å and none at 5.06 Å", "energy_meV_per_magnetic_atom": -29}, {"order": "parallel spins", "energy_meV_per_magnetic_atom": 0}]}, "structure": {"cell": {"a": 4.122, "b": 5.048, "c": 4.422}, "sites": [["Ta", "1a", 0, 0, 0], ["Cr", "1d", 0.5, 0.5, 0.3118], ["Ni", "1b", 0, 0.5, 0.9911], ["Ni", "1c", 0.5, 0, 0.3473], ["Ni", "2g", 0, 0.2564, 0.4946], ["Ni", "2h", 0.5, 0.2589, 0.8172]], "relaxed_in": "r²SCAN", "starting_structure": "a guess, made by putting other elements into another crystal's structure, and relaxing or resizing it with learned potentials"}, "ground_state": {"method": "r²SCAN", "program": "dft", "energy_above_hull_meV_per_atom": 23}, "notes_on_the_results": {"notes": ["By their coarse meshes of k-points, the list's energies can be several meV off.", "Spins are opposed in all of the Cr–Cr pairs at 4.12 Å and in all at 4.42 Å. The spins form alternating (111) layers, 2.6 Å apart.", "This is the lowest state found from ten collinear starts. The list's distances and energies, per Cr, are from rougher runs with fewer k-points, on the structure relaxed from parallel spins. With the two compared states relaxed and with the full k-points, this state lies 51 meV per Cr below parallel spins. The list leaves out further states, from −2.3 up."]}}